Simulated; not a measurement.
{"formula": "BiAlSeCl4", "space_group": "I-4", "property": "relaxed structure and formation energy", "method": {"name": "r²SCAN+rVV10", "program": "dft", "known_error": "On compounds with a large volume per atom in our tests, it missed measured formation enthalpies by 0.06 eV per atom and volumes by 1.7% on average. Its competing phases and elements may have used any of our builds. Put on one zero, their energies agreed within 0.13 meV per atom in nine of ten, but about one magnetic run in fifty ended in another state."}, "notes": ["A learned potential took the relaxation's first steps, and DFT finished it. No distortion of lower symmetry was looked for, except any that an order of spins or orbitals brings, so the crystal may be unstable against one.", "The values with spin–orbit coupling rest on a further run, with no atom moved. All the others leave it out. In our tests on four compounds of Pb, formation energies lay 0.12 eV per atom below measured enthalpies on average without the coupling, and 0.03 below with it.", "The hull is built from a list of measured and predicted phases of these elements, in the same method. Most of those were relaxed by a learned potential and then loosely by DFT, which in a few left the potential's cell as it was.", "Without spin–orbit coupling, which lowers free atoms of Tl, Pb, Bi and Po, the cohesive energy is too high.", "A label such as Cl1 counts that element's sites, in the structure's order.", "Our list of phases has no other structure of this formula, so none was compared.", "Without spin–orbit coupling, the gap in r²SCAN+rVV10 of a compound of Pb, Bi or Po can be far wider than the real one, as it is in PbTe and Bi₂Te₃.", "With spin–orbit coupling a gap in r²SCAN+rVV10 is usually too narrow, so it needn't be nearer the real one than the gap without."], "structure": {"cell": {"a": 11.931, "c": 11.15}, "sites": [["Bi", "8g", 0.061, 0.1589, 0.1206], ["Al", "8g", 0.0721, 0.3025, 0.4629], ["Se", "8g", 0.0561, 0.1483, 0.8679], ["Cl", "8g", 0.0519, 0.1359, 0.3873], ["Cl", "8g", 0.0848, 0.6326, 0.5191], ["Cl", "8g", 0.1073, 0.6515, 0.1818], ["Cl", "8g", 0.1822, 0.2999, 0.6158]], "relaxed_in": "r²SCAN+rVV10", "before_relaxation": {"source": "a measured one from the Crystallography Open Database", "space_group": "I-4", "cell": {"a": 11.993, "c": 11.186}, "sites": [["Bi", "8g", 0.0599, 0.1571, 0.1208], ["Al", "8g", 0.0711, 0.3017, 0.4646], ["Se", "8g", 0.0555, 0.1473, 0.8689], ["Cl", "8g", 0.05, 0.1379, 0.3884], ["Cl", "8g", 0.0843, 0.6341, 0.5209], ["Cl", "8g", 0.1083, 0.6507, 0.1773], ["Cl", "8g", 0.1815, 0.2992, 0.6156]]}}, "values": {"formation_energy_eV_per_atom": -1.407, "energy_above_hull_meV_per_atom": 5, "cohesive_energy_eV_per_atom": 3.44, "band_gap_eV": 2.95, "gap_is_direct": false, "least_direct_gap_eV": 2.96, "density_g_per_cm3": 3.82, "volume_Å3_per_atom": 28.34, "magnetic_order": "none", "formation_energy_with_spin_orbit_eV_per_atom": -1.367, "band_gap_with_spin_orbit_eV": 1.73, "least_direct_gap_with_spin_orbit_eV": 1.77, "dimensions_of_bonding": 3, "is_polar": false, "nearest_neighbours_Å": {"Al–Cl": 2.12, "Bi–Se": 2.77}, "neighbours": {"Bi": "3 Se (1 at 2.77, 1 at 2.78 and 1 at 2.82 Å) and 3 Cl (1 at 2.99 and 2 at 3.10 Å) [1 more Cl at 3.54 Å]", "Al": "4 Cl at 2.12 to 2.17 Å [AlCl₄ tetrahedron, angles 102 to 115°]", "Se": "3 Bi (1 at 2.77, 1 at 2.78 and 1 at 2.82 Å)", "Cl1, Cl3 and Cl4": "1 Al at 2.15 to 2.17 Å and 1 Bi at 2.99 to 3.10 Å (Al–Cl–Bi 107 to 128°)", "Cl2": "1 Al at 2.12 Å"}, "shortest_distances_of_other_pairs_Å": {"Bi–Bi": 3.93}, "lowest_mixture_of_other_formulas": [{"formula": "AlCl3", "space_group": "C2/m", "share_of_atoms": 0.571, "formation_energy_eV_per_atom": -1.856, "structure_is_from": "the Materials Project"}, {"formula": "BiSeCl", "space_group": "Pnma", "share_of_atoms": 0.429, "formation_energy_eV_per_atom": -0.82, "structure_is_from": "the Materials Project"}], "energy_above_that_mixture_meV_per_atom": 5}, "measured": ["Measured at an unlisted temperature: a = 11.993 Å and c = 11.186 Å (Beck et al., Zeitschrift für anorganische und allgemeine Chemie 630, 2512, 2004; COD 1535036). The relaxed volume is 1.4% smaller. In the measured cell, the relaxed fractional coordinates put every atom within 0.06 Å of its measured place.", "Measured: volume 28.73 Å³/atom (diffraction)."], "notes_on_the_results": {"notes": ["Through its 3 Se and 3 Cl, Bi shares edges with 3 Bi, and corners with 3 Al. Through its 4 Cl, Al shares corners with 3 Bi.", "The formation energy is relative to rhombohedral Bi, fcc Al, trigonal Se and Cl₂ molecules.", "No moments survive from a start with parallel spins.", "The band gap is indirect, from Γ to the zone-boundary point k = (0.5, 0, 0.5). The least direct gap lies at the zone-boundary point k = (0.5, 0.5, 0). Here k is in the reciprocal axes of the conventional cell."]}, "run_times": {"relaxation_and_ground_state": ["The learned potential PET-MAD, first guess at the structure, which DFT may not use (28 atoms): 12 s on 4 vCPUs (AMD EPYC).", "r²SCAN+rVV10 single point, 2 runs (28 atoms): 26 s (2×2×2 k-mesh) and 53 s (16 k-points, spin-polarised) on 4 vCPUs (Intel Xeon).", "r²SCAN+rVV10 relaxation (28 atoms, 16 k-points, 8 steps): 49 s on 4 vCPUs (Intel Xeon 6975P-C).", "r²SCAN+rVV10 relaxation (28 atoms, 4×4×4 k-mesh, 2 steps): 4 s on one H100 GPU.", "r²SCAN+rVV10 single point with band energies, 2 runs (28 atoms, 16 k-points): 36 s (bands at 17 k-points) and 73 s (bands at 14 k-points) on 4 vCPUs.", "r²SCAN+rVV10+SOC single point with band energies (28 atoms, 2×2×2 k-mesh, bands at 9 k-points): 4 s on one H100 GPU.", "r²SCAN+rVV10+SOC single point with band energies (28 atoms, 2×2×2 k-mesh, with a search for the band edges over many further k-points): 24 s on 16 vCPUs (Intel Xeon).", "Together these used 23 vCPU-minutes and 8 s of an H100."]}}